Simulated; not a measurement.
{"formula": "Sr3TeO6", "space_group": "R-3", "property": "relaxed structure and formation energy", "method": {"name": "r²SCAN", "program": "dft", "known_error": "On oxides and halides in our tests, it missed measured formation enthalpies by 0.07 eV per atom and volumes by 1% on average. Its competing phases and elements may have used any of our builds. Put on one zero, their energies agreed within 0.13 meV per atom in nine of ten, but about one magnetic run in fifty ended in another state."}, "notes": ["The values with spin–orbit coupling rest on a further run, with no atom moved. All the others leave it out.", "The hull is built from a list of measured and predicted phases of these elements, in the same method. Most of those were relaxed by a learned potential and then loosely by DFT, which in a few left the potential's cell as it was.", "A label such as Sr1 counts that element's sites, in the structure's order.", "The formation energy is relative to fcc Sr (ferromagnetic in r²SCAN, unlike the real metal; the moments lower that metal by about 8 meV per Sr atom), trigonal Te and O₂ molecules.", "The relaxed crystal is itself among the listed phases, one from the Materials Project.", "The gap in r²SCAN is typically 20 to 30% too narrow, by our tests."], "structure": {"cell": {"a": 6.047, "c": 14.208}, "sites": [["Sr", "3a", 0, 0, 0], ["Sr", "6c", 0, 0, 0.2613], ["Te", "3b", 0, 0, 0.5], ["O", "18f", 0.0506, 0.4372, 0.2457]], "relaxed_in": "r²SCAN", "before_relaxation": {"source": "a calculated one from the Materials Project", "space_group": "R3", "cell": {"a": 6.023, "c": 14.89}, "sites": [["Sr", "3a", 0, 0, 0], ["Sr", "3a", 0, 0, 0.2351], ["Sr", "3a", 0, 0, 0.5002], ["Te", "3a", 0, 0, 0.7292], ["O", "9b", 0.0337, 0.433, 0.4674], ["O", "9b", 0.1031, 0.7195, 0.3168]]}}, "values": {"formation_energy_eV_per_atom": -2.539, "energy_above_hull_meV_per_atom": 20, "cohesive_energy_eV_per_atom": 5.01, "band_gap_eV": 4.11, "gap_is_direct": false, "least_direct_gap_eV": 4.44, "density_g_per_cm3": 5.39, "volume_Å3_per_atom": 15.0, "magnetic_order": "none", "formation_energy_with_spin_orbit_eV_per_atom": -2.531, "band_gap_with_spin_orbit_eV": 4.12, "least_direct_gap_with_spin_orbit_eV": 4.45, "dimensions_of_bonding": 3, "is_polar": false, "nearest_neighbours_Å": {"Te–O": 1.93, "Sr–O": 2.42}, "neighbours": {"Sr1": "6 O at 2.42 Å [SrO₆ octahedron, angles 84 to 96°]", "Sr2": "9 O (3 at 2.51, 3 at 2.76 and 3 at 3.23 Å) [3 more O at 3.57 Å]", "Te": "6 O at 1.93 Å [TeO₆ octahedron]", "O": "1 Te at 1.93 Å and 4 Sr (3 at 2.42 to 2.76 and 1 at 3.23 Å)"}, "shortest_distances_of_other_pairs_Å": {"Sr–Te": 3.39, "Sr–Sr": 3.64}, "lowest_mixture_of_other_formulas": [{"formula": "Sr3Te2O9", "space_group": "P6_3/mmc", "share_of_atoms": 0.7, "formation_energy_eV_per_atom": -2.113, "structure_is_by_analogy": true}, {"formula": "SrO", "space_group": "Fm-3m", "share_of_atoms": 0.3, "formation_energy_eV_per_atom": -2.976, "structure_is_from": "the Materials Project"}], "energy_above_that_mixture_meV_per_atom": -167}, "measured": ["Measured on Sr3TeO6 (P-1): volume 14.36 Å³/atom (296 K, diffraction)."], "notes_on_the_results": {"notes": ["DFT reaches this structure both by itself and after a learned potential has taken the relaxation's first steps. No distortion of lower symmetry was looked for, except any that an order of spins or orbitals brings, so the crystal may be unstable against one.", "The crystal's relaxation began in space group R3 with 10 atoms in the primitive cell, and ended within 0.03 Å of the higher symmetry of space group R-3.", "Through its 6 O, Sr1 shares faces with 2 Sr, edges with 6 Sr, and corners with 6 Te. Through its 9 O, Sr2 shares faces with 1 Sr and 1 Te, edges with 9 Sr and 3 Te, and corners with 6 Sr. Through its 6 O, Te shares faces with 2 Sr, edges with 6 Sr, and corners with 6 Sr.", "The crystal lies 20 meV per atom above another structure of this formula, a measured one (COD 8104520) in space group P-1. That structure has a formation energy of −2.558 eV per atom and 14.5 Å³ per atom, and is listed with 80 atoms in its primitive cell. On its own mesh of k-points, that structure's gap is 4.1 eV in r²SCAN.", "No moments survive from a start with parallel spins.", "The band gap is indirect, from the zone-boundary point k = (0.5, 0, 0.5) to Γ. The least direct gap lies at Γ. Here k is in the reciprocal axes of the conventional cell."]}, "run_times": {"relaxation_and_ground_state": ["The learned potential PET-MAD, first guess at the structure, which DFT may not use (10 atoms): 16 s on 4 vCPUs (AMD EPYC).", "r²SCAN single point, 4 runs (10 atoms): from 6 s (50 k-points) to 18 s (7×7×7 k-mesh) on 4 vCPUs (Intel Xeon), summing to 53 s.", "r²SCAN relaxation, 2 runs (10 atoms): 17 s (50 k-points, 6 steps) and 23 s (4×4×4 k-mesh, 7 steps) on 4 vCPUs (Intel Xeon).", "r²SCAN single point with band energies, 2 runs (10 atoms, 4×4×4 k-mesh): 12 s (bands at 25 k-points) and 16 s (bands at 81 k-points) on 4 vCPUs (Intel Xeon).", "r²SCAN+SOC single point with band energies (10 atoms, 50 k-points, bands at 9 k-points): 18 s on 4 vCPUs (Intel Xeon).", "Together these used 10 vCPU-minutes."]}}